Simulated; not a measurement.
{"formula": "La4Cu2ZnMoO12", "space_group": "C2/m", "property": "altermagnetism and spin splitting", "method": {"name": "r²SCAN+U (U = 3 eV on Cu and 2.7 eV on Mo)", "program": "dft", "known_error": "Its classing of a given order agreed with a second analysis for all 137 antiferromagnets in our tests, so it is as sure as the calculated order and structure."}, "notes": ["The remaining notes are on the crystal's structure and ground state.", "In our tests on ten oxides and oxychlorides of divalent Cu, the gap in r²SCAN with a U missed measured ones by 0.4 eV on average, and was from 1.0 too narrow to 0.4 too wide.", "r²SCAN+U can choose the wrong magnetic order, or give one to a crystal that really has none."], "caution": "Some of these results are doubtful; see the notes after them.", "values": {"is_altermagnet": false, "largest_spin_moment_within_a_sphere_μB": 0.62, "best_other_order_less_best_altermagnet_meV_per_magnetic_atom": -0.3}, "structure": {"cell": {"a": 13.799, "b": 7.948, "c": 12.949, "beta": 122.17}, "sites": [["La", "2a", 0, 0, 0], ["La", "2b", 0, 0.5, 0], ["La", "4e", 0.25, 0.25, 0], ["La", "4h", 0, 0.2405, 0.5], ["La", "4i", 0.2446, 0, 0.496], ["Cu", "8j", 0.1991, 0.2154, 0.2506], ["Zn", "4i", 0.0225, 0, 0.7527], ["Mo", "4i", 0.4625, 0, 0.2532], ["O", "4i", 0.036, 0, 0.4125], ["O", "4i", 0.1279, 0, 0.9171], ["O", "4i", 0.1303, 0, 0.2524], ["O", "4i", 0.3724, 0, 0.0777], ["O", "4i", 0.4085, 0, 0.7496], ["O", "4i", 0.4535, 0, 0.5743], ["O", "8j", 0.1018, 0.2991, 0.7489], ["O", "8j", 0.1267, 0.2517, 0.0849], ["O", "8j", 0.2071, 0.2458, 0.5837]], "relaxed_in": "r²SCAN+U (U = 3 eV on Cu and 2.7 eV on Mo)", "starting_structure": "a calculated one from the Materials Project"}, "ground_state": {"method": "r²SCAN+U", "program": "dft", "energy_above_hull_meV_per_atom": 18, "magnetic_order": "antiferromagnetic"}, "notes_on_the_results": {"notes": ["In the calculated order, spins are opposed in all of the Cu–Cu pairs at 3.42 Å and in all at 4.52 Å. The real crystal's pattern can be another.", "It isn't an altermagnet, since an inversion takes one spin's atoms to the other's, which makes the two spins' bands the same at every k-point. Of the orders that were searched, the best altermagnet lies within 0.5 meV per Cu of it, which is too close to rank. That compares the best order of each sort on the structure and k-points of the search's rougher runs, and so leaves out what each gains by relaxing.", "The remaining notes are on the crystal's structure and ground state.", "The crystal's relaxation began in space group P-1 with 40 atoms in the primitive cell, and ended within 0.03 Å of the higher symmetry of space group C2/m."]}}